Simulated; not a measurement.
{"title": "P (second layer) + Ge (top layer) → P (top layer) + Ge (second layer), on Ge(001)-2×1", "sort": "direct exchange between the top two layers", "process": "epitaxy on Ge from the vapour, or its doping, pretreatment or contamination", "equation": "P (second layer) + Ge (top layer) → P (top layer) + Ge (second layer)", "surface": "Ge(001)-2×1: rows of dimers, eight to a cell. It is clean.", "series": [{"series": "direct exchange between the top two layers, as the crystal changes (dopant: P; face: (001)-2×1; cover: none)", "what_changes": "the crystal", "here": "Ge"}, {"series": "direct exchange between the top two layers, as the dopant changes (crystal: Ge; face: (001)-2×1; cover: none)", "what_changes": "the dopant", "here": "P"}], "method": {"slab": "The slab has 7 atomic layers, and was built at the bulk's r²SCAN+rVV10 lattice constants. Its lowest two layers are held, as is the underside's ending of H. The top's reconstruction and cover were chosen, and weren't tested against others. For this record DFT relaxed all but the 64 held atoms of the slab's 144 (Ge₁₁₁PH₃₂), in a periodic cell of 16.00 by 16.00 Å at 90° (2.56 nm²) that is 22.5 Å high.", "dft": "Plane-wave PAW DFT in our DFT code, with a cutoff of 510 eV (around which the plane waves fade out), the single k-point (0.25, 0.25), Gaussian smearing of 0.02 eV and a dipole correction. Structures were converged on r²SCAN+rVV10's own forces, to 0.03 eV/Å unless a doubt says otherwise, by our optimiser, in which a learned potential only chooses the next point. Each energy is then a single point with a search for lower electronic states, magnetic ones included. The values in HSE06-D3(BJ), rev-vdW-DF2 and RPBE are such single points on r²SCAN+rVV10's structures, and not those methods' own minima or saddles. RPBE has no dispersion term, so can put a state that dispersion binds, as it does a large adsorbed molecule, far too high.", "search": "Paths were searched with the potential PET-MAD (PET-MAD-S 1.6, learned from r²SCAN without spin), with D3(BJ) added. It relaxed 32 chains of images to 2 given ends, and found 32 paths, repeats included. 4 of the lowest paths were then tried in DFT. The record gives one that runs downhill from the gas if there is one, and otherwise the lowest, preferring those without side reactions. Each saddle has a negative curvature in DFT, and was followed down on both sides. A lower path, or another reaction altogether, may exist.", "zero_point_terms": "They are harmonic, from the vibrations of 7 atoms at and around the reacting bonds, with all the others held. Each is for r²SCAN+rVV10's own states, and needn't suit a method whose value is between others.", "warnings": "The optimiser's points go through the program's interface for dynamics, which can warn of a trajectory's energy whenever the search jumps to an unrelated structure. A real change of electronic state at a given structure shows against its single point, and is then listed as a doubt."}, "known_errors": ["This sort of step hasn't been checked against measurements. Where 17 of our saddles' energies from the gas were set against experiments, mostly for small molecules on silicon and metals, r²SCAN+rVV10 was off by 0.38 eV on average (70% of their mean size), and too low in 16. On the same structures the error was 0.30 eV (55%) in rev-vdW-DF2, 0.28 eV (51%) in RPBE.", "In 94 random steps of this kind, a second search with two to four times the tries found a path more than 0.1 eV lower, or one with no barrier, in 6, where barriers averaged 1.0 eV. Six slower ones hadn't ended, and neither search can find a mechanism that wasn't among its routes.", "On our structures, mostly of non-metals, VASP's single points repeated 133 of r²SCAN+rVV10's barriers to 0.008 eV on average (1% of their mean size), and 159 reaction energies to 0.012 eV (1%). A finer k-mesh moved such values by under 0.01 eV on average (under 1%), and by 0.17 eV at most.", "Energies are electronic ones, extrapolated to no smearing, with no zero-point, thermal or entropy terms and no spin–orbit coupling. They hold for this slab and coverage, and the slab's size wasn't varied for this case."], "doubts": ["Some of these results are doubtful; see the notes after them."], "reacting_bonds": {"site_and_mechanism": "the two bonded atoms swap places directly, with no adatom or vacancy to help"}, "outcome": "5 saddles were found on the path.", "values": [{"quantity": "barrier", "definition": "The energy of saddle 5 less that of the surface before the step. It's the path's largest rise from a minimum to a later saddle. The path itself starts 0.07 eV above the latter, and no barrier between those two was calculated. In RPBE, another of the path's saddles or minima gives a larger value, which is the one given.", "eV": {"r²SCAN+rVV10": 1.54, "HSE06-D3(BJ)": 1.75, "rev-vdW-DF2": 1.32, "RPBE": 1.35}, "agreement": "The slab's 3 methods with dispersion span 0.43 eV, or 28% of r²SCAN+rVV10's value.", "zero_point_term_to_add_eV": {"r²SCAN+rVV10": -0.03}}, {"quantity": "reverse barrier", "definition": "The energy of saddle 5 less that of the path's end. It's the largest such rise on the way back from the path's end. In RPBE, another of the path's saddles or minima gives a larger value, which is the one given.", "eV": {"r²SCAN+rVV10": 1.73, "HSE06-D3(BJ)": 1.85, "rev-vdW-DF2": 1.36, "RPBE": 1.39}, "agreement": "The slab's 3 methods with dispersion span 0.49 eV, or 28% of r²SCAN+rVV10's value.", "zero_point_term_to_add_eV": {"r²SCAN+rVV10": -0.03}}, {"quantity": "reaction energy", "definition": "The energy of the path's end less that of the surface before the step. It's negative where the step releases energy. The product is the minimum in which this path ends, and may not be the lowest.", "eV": {"r²SCAN+rVV10": -0.19, "HSE06-D3(BJ)": -0.1, "rev-vdW-DF2": -0.04, "RPBE": -0.04}, "agreement": "The slab's 3 methods with dispersion agree on the sign, and span 0.15 eV, or 79% of r²SCAN+rVV10's value. RPBE, without dispersion, has the same sign as r²SCAN+rVV10.", "zero_point_term_to_add_eV": {"r²SCAN+rVV10": 0.0}}, {"quantity": "reaction energy to the lowest product found", "definition": "The same equation's energy, to the lowest product of a separate search over sites and conformers, which was built by rule and relaxed by DFT. No path to that product was calculated. This case's series take this value. In it P23 is bonded to Ge19, Ge7 and Ge8; Ge7 is bonded to P23, Ge11, Ge39 and Ge38.", "eV": {"r²SCAN+rVV10": -0.24, "HSE06-D3(BJ)": -0.18, "rev-vdW-DF2": -0.07, "RPBE": -0.08}, "agreement": "The slab's 3 methods with dispersion agree on the sign, and span 0.17 eV, or 71% of r²SCAN+rVV10's value. RPBE, without dispersion, has the same sign as r²SCAN+rVV10."}], "rate_constants": {"about": "log₁₀ of rates in s⁻¹ over one saddle at one site, by harmonic transition-state theory. Each takes its method's energies, and r²SCAN+rVV10's quantum vibrations of the atoms that the zero-point terms cover, with those under 50 cm⁻¹ raised to that. The spread is that of the methods with dispersion. It isn't the whole error, since tunnelling, other paths, anharmonic motion and the other atoms' entropy are left out. None is given where a barrier is too low for the theory, or from a molecule that the method binds by under 3kT. They haven't been checked against measurements, and aren't rates of growth or etching.", "tables": [{"of": "From the surface before the step over saddle 5. In RPBE another saddle or minimum gives a larger rise, so there the step is probably slower.", "rates": [{"celsius": 300, "log10_per_second": {"r²SCAN+rVV10": -0.1, "HSE06-D3(BJ)": -1.9, "rev-vdW-DF2": 1.9, "RPBE": 2.1}, "spread_in_decades": 3.8}, {"celsius": 400, "log10_per_second": {"r²SCAN+rVV10": 2.0, "HSE06-D3(BJ)": 0.4, "rev-vdW-DF2": 3.6, "RPBE": 3.8}, "spread_in_decades": 3.2}, {"celsius": 500, "log10_per_second": {"r²SCAN+rVV10": 3.4, "HSE06-D3(BJ)": 2.1, "rev-vdW-DF2": 4.9, "RPBE": 5.0}, "spread_in_decades": 2.8}]}, {"of": "Backwards from the path's end over saddle 5. In RPBE another saddle or minimum gives a larger rise, so there the step is probably slower.", "rates": [{"celsius": 300, "log10_per_second": {"r²SCAN+rVV10": -1.6, "HSE06-D3(BJ)": -2.6, "rev-vdW-DF2": 1.7, "RPBE": 1.9}, "spread_in_decades": 4.3}, {"celsius": 400, "log10_per_second": {"r²SCAN+rVV10": 0.7, "HSE06-D3(BJ)": -0.2, "rev-vdW-DF2": 3.5, "RPBE": 3.6}, "spread_in_decades": 3.7}, {"celsius": 500, "log10_per_second": {"r²SCAN+rVV10": 2.4, "HSE06-D3(BJ)": 1.6, "rev-vdW-DF2": 4.8, "RPBE": 4.9}, "spread_in_decades": 3.2}]}]}, "notes": ["The search met a form of the surface 0.07 eV below the one that it began from, and energies count from the lower. A state that doesn't share that form may be too high by about as much.", "Where two minima follow each other on the path, the saddle between them wasn't located. They can differ in conformation or in bonding."], "states": {"about": "All of these are r²SCAN+rVV10's, unless a key names another method. An atom's number is its place in the cell, and a bonded neighbour is any atom within about 1.3 times the sum of the covalent radii, which at a saddle can be a mere contact. Energies count from the surface before the step, with any arriving gas far away. An imaginary wavenumber is from DFT's curvature along a direction that the optimiser's model gave, so its size is a lower limit. Bader's charges are left out where their basins were doubtful, and on a slab with covalent bonds between like atoms, where their signs can mislead. Löwdin's are on another scale, and are too positive by the electrons that their orbitals miss, as their mean shows. Atoms' moments are Hirshfeld's. A slab's gap and edges are those of the whole thin slab at its k-points, surface states and underside included, so they aren't the material's own. Those points omit Γ, so they can overstate even the slab's gap, and serve only to compare states. The dipole is the whole cell's, and is positive where its positive end is on top.", "in_order": [{"state": "the surface before the step", "is": "a minimum", "energy_eV": 0.0, "bonded_neighbours_Å": {"P23": "Ge39 2.36, Ge11 2.40, Ge38 2.42, Ge7 2.48", "Ge7": "P23 2.48, Ge19 2.54, Ge8 2.56"}, "loewdin_charges_e": {"P23": 0.06, "Ge7": -0.05, "mean of all atoms": 0.03}, "moments_muB": {"cell": 1.0, "Ge11": 0.54}, "gap_eV": {"r²SCAN+rVV10": 0.52, "HSE06-D3(BJ)": 0.83}, "band_edges_from_the_vacuum_eV": {"r²SCAN+rVV10": {"highest_filled": -4.95, "lowest_empty": -4.43}, "HSE06-D3(BJ)": {"highest_filled": -5.01, "lowest_empty": -4.18}}, "dipole_e_Å": -0.17}, {"state": "the path's start", "is": "a minimum", "energy_eV": 0.07}, {"state": "intermediate 1", "is": "a minimum", "energy_eV": 0.0, "bonded_neighbours_Å": {"P23": "Ge39 2.36, Ge11 2.40, Ge38 2.42, Ge7 2.48", "Ge7": "P23 2.48, Ge19 2.54, Ge8 2.56"}, "loewdin_charges_e": {"P23": 0.06, "Ge7": -0.05, "mean of all atoms": 0.03}, "moments_muB": {"cell": 1.0, "Ge11": 0.54}, "gap_eV": {"r²SCAN+rVV10": 0.52, "HSE06-D3(BJ)": 0.83}, "dipole_e_Å": -0.17}, {"state": "saddle 1", "is": "a saddle", "energy_eV": 0.5, "imaginary_wavenumber_per_cm": 112, "bonded_neighbours_Å": {"P23": "Ge7 2.38, Ge39 2.39, Ge11 2.42, Ge38 2.45", "Ge7": "P23 2.38, Ge8 2.42, Ge19 2.45"}, "loewdin_charges_e": {"P23": 0.06, "Ge7": 0.09, "mean of all atoms": 0.03}, "moments_muB": {"cell": 1.0, "Ge11": 0.53, "Ge7": -0.36, "Ge8": 0.32}, "gap_eV": {"r²SCAN+rVV10": 0.5, "HSE06-D3(BJ)": 0.78}, "dipole_e_Å": -0.2}, {"state": "intermediate 2", "is": "a minimum", "energy_eV": 0.38}, {"state": "saddle 2", "is": "a saddle", "energy_eV": 1.02, "imaginary_wavenumber_per_cm": 123, "bonded_neighbours_Å": {"P23": "Ge11 2.28, Ge7 2.34, Ge38 2.43", "Ge7": "P23 2.34, Ge19 2.49, Ge8 2.52, Ge39 2.71"}, "loewdin_charges_e": {"P23": -0.03, "Ge7": 0.15, "mean of all atoms": 0.03}, "moments_muB": {"cell": 1.0, "Ge39": 0.16, "Ge7": 0.15, "P23": 0.14, "Ge11": 0.13}, "gap_eV": {"r²SCAN+rVV10": 0.32, "HSE06-D3(BJ)": 0.61}, "dipole_e_Å": -0.22, "other_bonds_since_the_reactants": "Ge7–Ge39 formed, and P23–Ge39 parted"}, {"state": "intermediate 3", "is": "a minimum", "energy_eV": 0.74, "other_bonds_since_the_reactants": "Ge7–Ge39 formed, and P23–Ge39 parted"}, {"state": "saddle 3", "is": "a saddle", "energy_eV": 1.54, "imaginary_wavenumber_per_cm": 55, "bonded_neighbours_Å": {"P23": "Ge11 2.24, Ge7 2.30", "Ge7": "P23 2.30, Ge39 2.50, Ge38 2.62, Ge19 2.70"}, "loewdin_charges_e": {"P23": -0.09, "Ge7": 0.11, "mean of all atoms": 0.03}, "moments_muB": {"cell": 1.0, "P23": 0.24, "Ge11": 0.13}, "gap_eV": {"r²SCAN+rVV10": 0.22, "HSE06-D3(BJ)": 0.45}, "dipole_e_Å": -0.16, "other_bonds_since_the_reactants": "Ge7–Ge38 and Ge7–Ge39 formed, and Ge7–Ge8, P23–Ge38 and P23–Ge39 parted"}, {"state": "intermediate 4", "is": "a minimum", "energy_eV": 1.45, "other_bonds_since_the_reactants": "Ge7–Ge38 and Ge7–Ge39 formed, and Ge7–Ge8, P23–Ge38 and P23–Ge39 parted"}, {"state": "saddle 4", "is": "a saddle", "energy_eV": 1.46, "imaginary_wavenumber_per_cm": 47, "bonded_neighbours_Å": {"P23": "Ge11 2.28, Ge7 2.31", "Ge7": "P23 2.31, Ge39 2.50, Ge38 2.51, Ge19 2.72"}, "loewdin_charges_e": {"P23": -0.09, "Ge7": 0.11, "mean of all atoms": 0.03}, "moments_muB": {"cell": 1.0, "P23": 0.48}, "gap_eV": {"r²SCAN+rVV10": 0.48, "HSE06-D3(BJ)": 0.78}, "dipole_e_Å": -0.17, "other_bonds_since_the_reactants": "Ge7–Ge38 and Ge7–Ge39 formed, and Ge7–Ge8, P23–Ge38 and P23–Ge39 parted"}, {"state": "intermediate 5", "is": "a minimum", "energy_eV": 1.18, "other_bonds_since_the_reactants": "Ge7–Ge38, Ge7–Ge39 and Ge8–P23 formed, and Ge7–Ge8, P23–Ge38 and P23–Ge39 parted"}, {"state": "intermediate 6", "is": "a minimum", "energy_eV": 1.33, "other_bonds_since_the_reactants": "Ge7–Ge38, Ge7–Ge39 and Ge8–P23 formed, and P23–Ge38 and P23–Ge39 parted"}, {"state": "saddle 5", "is": "a saddle", "energy_eV": 1.54, "imaginary_wavenumber_per_cm": 35, "bonded_neighbours_Å": {"P23": "Ge7 2.31, Ge8 2.44, Ge11 2.55", "Ge7": "P23 2.31, Ge39 2.42, Ge38 2.47, Ge11 2.58"}, "loewdin_charges_e": {"P23": -0.04, "Ge7": 0.12, "mean of all atoms": 0.03}, "moments_muB": {"cell": 1.0, "Ge11": 0.29, "Ge7": 0.15}, "gap_eV": {"r²SCAN+rVV10": 0.35, "HSE06-D3(BJ)": 0.59}, "dipole_e_Å": -0.16, "other_bonds_since_the_reactants": "Ge7–Ge11, Ge7–Ge38, Ge7–Ge39 and Ge8–P23 formed, and Ge7–Ge8, Ge7–Ge19, P23–Ge38 and P23–Ge39 parted"}, {"state": "the path's end", "is": "a minimum", "energy_eV": -0.19, "bonded_neighbours_Å": {"P23": "Ge8 2.35, Ge19 2.38, Ge7 2.41", "Ge7": "P23 2.41, Ge39 2.44, Ge11 2.47, Ge38 2.49"}, "loewdin_charges_e": {"P23": -0.1, "Ge7": 0.09, "mean of all atoms": 0.03}, "moments_muB": {"cell": 1.0, "Ge11": 0.54}, "gap_eV": {"r²SCAN+rVV10": 0.38, "HSE06-D3(BJ)": 0.67}, "dipole_e_Å": -0.17, "other_bonds_since_the_reactants": "Ge7–Ge11, Ge7–Ge38, Ge7–Ge39, Ge8–P23 and Ge19–P23 formed, and Ge7–Ge8, Ge7–Ge19, Ge11–P23, P23–Ge38 and P23–Ge39 parted"}]}, "structures": {"about": "Positions in Å of the reacting groups and the atoms that hold them, with the vacuum along +z. The slab is periodic in its plane, so two bonded atoms may be printed a cell apart. The minima and saddles are r²SCAN+rVV10's.", "the path's start": "Ge7 8.59 4.15 15.61; Ge8 11.02 3.99 14.89; Ge11 8.96 8.02 14.82; Ge19 8.08 2.15 14.11; P23 8.16 5.97 13.95; Ge38 6.04 6.01 12.75; Ge39 10.04 5.97 12.48", "saddle 1": "Ge7 8.99 4.06 14.97; Ge8 11.39 4.04 15.33; Ge11 8.81 7.96 15.32; Ge19 8.04 1.98 14.07; P23 8.18 6.06 13.96; Ge38 6.04 6.00 12.76; Ge39 10.07 6.03 12.50", "saddle 2": "Ge7 9.15 4.35 14.58; Ge8 11.39 4.08 15.70; Ge11 8.94 8.11 14.95; Ge19 8.07 2.18 14.02; P23 7.75 6.23 14.45; Ge38 5.96 6.07 12.81; Ge39 10.20 5.81 12.54", "saddle 3": "Ge7 8.15 5.10 14.07; Ge8 10.90 4.12 15.15; Ge11 8.92 8.08 15.13; Ge19 8.00 2.41 14.01; P23 7.30 6.60 15.60; Ge38 6.00 5.92 12.80; Ge39 10.04 5.88 12.62", "saddle 4": "Ge7 8.04 5.21 13.99; Ge8 10.97 4.15 15.35; Ge11 9.16 7.99 15.24; Ge19 8.02 2.48 13.99; P23 8.31 6.06 16.12; Ge38 5.97 5.91 12.77; Ge39 10.02 5.88 12.61", "saddle 5": "Ge7 8.16 5.95 13.81; Ge8 10.95 4.40 14.98; Ge11 9.26 7.77 15.27; Ge19 7.99 2.22 14.28; P23 8.90 5.33 15.91; Ge38 5.93 5.96 12.75; Ge39 10.15 5.96 12.44", "the path's end": "Ge7 8.13 5.98 14.06; Ge8 11.04 4.02 14.77; Ge11 8.83 7.98 15.34; Ge19 8.12 2.10 14.02; P23 8.75 4.01 15.29; Ge38 5.99 5.98 12.80; Ge39 10.00 6.02 12.49"}, "notes_on_the_results": {"doubts": ["The program warned of the electronic state or energy of saddle 2 (unconfirmed state)."]}, "run_times": ["a run of our DFT code that needed more memory, 9 runs (144 atoms): 360 to 2,185 s each on 16 vCPUs (AMD EPYC, Intel Xeon).", "r²SCAN+rVV10 relaxation in our DFT code, with the learned potential PET-MAD choosing the steps, 3 runs (144 atoms): 362 to 795 s each on 32 vCPUs (Intel Xeon).", "r²SCAN+rVV10 single point in our DFT code, with a search for lower electronic states, 19 runs (144 atoms): 227 to 1,223 s each on 16 vCPUs (AMD EPYC, Intel Xeon).", "r²SCAN+rVV10 relaxation in our DFT code, with the learned potential PET-MAD choosing the steps, 3 runs (144 atoms): 546 to 779 s each on 16 vCPUs (AMD EPYC).", "search for the step's paths with the learned potential PET-MAD and D3(BJ) (144 atoms): 3,241 s on 16 vCPUs (Intel Xeon).", "r²SCAN+rVV10 search for saddles and their ends in our DFT code, with the learned potential PET-MAD choosing the steps (144 atoms): 11,497 s on 32 vCPUs (AMD EPYC).", "rev-vdW-DF2 single point in our DFT code, with a search for lower electronic states, 2 runs (144 atoms): 236 to 484 s each on 16 vCPUs (AMD EPYC).", "RPBE single point in our DFT code, with a search for lower electronic states, 2 runs (144 atoms): 243 to 399 s each on 16 vCPUs (AMD EPYC).", "HSE06-D3(BJ) single point in our DFT code, with a search for lower electronic states, 2 runs (144 atoms): 33 to 42 s each on one H200.", "rev-vdW-DF2 single points on 7 structures in our DFT code, with a search for lower electronic states (144 atoms): 2,498 s on 16 vCPUs (AMD EPYC).", "RPBE single points on 7 structures in our DFT code, with a search for lower electronic states (144 atoms): 2,460 s on 16 vCPUs (AMD EPYC).", "HSE06-D3(BJ) single points on 7 structures in our DFT code, with a search for lower electronic states (144 atoms): 270 s on one H200.", "r²SCAN+rVV10 force constants by finite differences in our DFT code, 5 runs (144 atoms): 1,228 to 1,661 s each on 32 vCPUs (AMD EPYC).", "r²SCAN+rVV10 force constants by finite differences in our DFT code, 3 runs (144 atoms): 2,673 to 3,271 s each on 16 vCPUs (AMD EPYC)."]}